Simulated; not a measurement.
{"formula": "VMnAs", "space_group": "P4/nmm", "property": "optical response and colour of a metal", "method": {"name": "r²SCAN", "program": "dft", "known_error": "In our tests on 21 metals, its reflectance near 633 nm missed the measured one by 4 percentage points in the median, but by 19 to 28 in copper, TiN and AuAl₂, and in an earlier test by 38 in VN."}, "notes": ["The spectrum is that of independent particles, without local fields or spin–orbit coupling. The free electrons' damping isn't calculated, but taken as 0.1 eV. The transitions between bands are smeared by 0.1 eV, and their lifetimes, which would smooth peaks and dips, are left out.", "A reflectance is a flat surface's at normal incidence, and the colour is that of its mirror reflection in daylight. They and ε are means over polarisations. The film is free-standing and has that mean ε, and the sunlight is AM1.5G. The sphere is far smaller than the wavelength, and a value for a range is a mean over photon energy.", "These are the figures of the magnetic order that is given, and can change much with that order. The plasma energy and colour can be far off if the moments are false.", "The lowest plasmon is taken as the first energy at which ε₁ rises through zero with an ε₂ under 2, or under 5 if that zero is sharp. The strongest peak of energy loss can lie far higher. Over 8 eV ε₁ often grazes zero, so the plasmon can be many eV wide, and another zero could have counted. Its energy hasn't been tested against measurement.", "The remaining notes are on the crystal's structure and ground state.", "r²SCAN can give a metal moments that are too large, or that the real one lacks, and can choose the wrong order.", "r²SCAN's large moments on Mn made several metals' volumes over 5% too large in our tests."], "caution": "The crystal's structure or ground state is in some doubt; see the notes after the results.", "values": {"unscreened_plasma_energy_of_free_electrons_eV": 2.36, "least_unscreened_plasma_energy_over_polarisations_eV": 1.98, "polarisation_of_plasmon_and_onset": "across c", "lowest_plasmon_eV": 20.13, "interband_onset_eV": null, "reflectance_percent": {"450 nm": 47, "550 nm": 48, "633 nm": 51, "650 nm": 52}, "permittivity_at_633_nm": {"ε1": 1.4, "ε2": 18}, "interband_ε2": {"0.5 eV": 44, "0.75 eV": 32, "1 eV": 28, "1.25 eV": 32, "1.5 eV": 29, "2 eV": 18, "3 eV": 11, "5 eV": 10}, "colour_CIELAB": {"L*": 75, "a*": 2, "b*": 3, "C*": 3}, "sunlight_absorbed_by_an_opaque_piece_percent": 47, "daylight_through_a_10_nm_film_percent": 27, "width_of_hyperbolic_range_eV": 0.0, "absorption_of_a_small_sphere_in_water_um2_per_um3": {"400 to 700 nm": 16, "700 to 1350 nm": 4.0}, "mean_interband_ε2_from_800_to_2500_nm": 32}, "structure": {"origin_choice": 2, "cell": {"a": 3.723, "c": 6.461}, "sites": [["V", "2a", 0.75, 0.25, 0], ["Mn", "2c", 0.25, 0.25, 0.3411], ["As", "2c", 0.25, 0.25, 0.7308]], "relaxed_in": "r²SCAN", "starting_structure": "a measured one from the Crystallography Open Database"}, "ground_state": {"method": "r²SCAN", "program": "dft", "energy_above_hull_meV_per_atom": 0, "magnetic_order": "antiferromagnetic"}, "notes_on_the_results": {"notes": ["The free electrons' plasma energy is 2.36 eV (2.5 across c and 2.0 along c). The plasmon is given for light polarised across c, where the crystal conducts best. That polarisation's ε₁ first rises through zero at 0.30 eV, but with an ε₂ of 51 that is too damped to count as a plasmon. The lowest zero that is sharp, or has little loss, is the plasmon at 20.13 eV.", "Up to 8 eV, the mean ε₂ of the transitions between bands has a local peak of 43 at 0.6 eV. For light polarised across c, the ε₂ of the transitions between bands is already over 1 at 0.3 eV, the lowest energy that is looked at, so no onset is given. A clear window, in which it stays under 1 just above the plasmon, is looked for only where the plasmon lies under 5 eV.", "The absorption of a small sphere of it in water has no strong, clear peak between 0.5 and 5 eV, but rises to 39 μm² per μm³ by 5 eV. The sphere's plasmon needs ε₁ near −3.5 and a small ε₂.", "From 5.10 eV to 6.67 eV, ε₁ is negative for one polarisation and positive for another, and that is the widest of several such stretches. But to count as hyperbolic it has to be larger in size than ε₂ in both, and no such range is 0.05 eV wide. Within that stretch it comes nearest at 6.12 eV, where ε is −1.6 + 8.5i across c and 1.9 + 10i along c.", "The remaining notes are on the crystal's structure and ground state.", "Learned potentials relaxed some other structures of this formula and put them higher, and DFT didn't calculate them, so one may still be lower."]}, "run_times": {"this_property": ["r²SCAN single point with independent-particle optics (6 atoms, 968 k-points, 48 empty bands, spin-polarised): 29 min on 4 vCPUs (AMD EPYC)."]}}